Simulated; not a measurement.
{"material": "amorphous SiO₂/largely crystalline HfO₂ with an oxide layer of 75% Pm and 25% W", "family": "dipole layers between amorphous silica and largely crystalline hafnia", "design": {"dopant": "W", "codopant": "Pm", "share": 75}, "added_cations_1e14_per_cm2": {"Pm": 5.44, "W": 1.81}, "method": "Learned potentials made this structure. NEP89 quenched the two films, and PET-MAD relaxed them, and then, with every mass set to 25 u, melted the middle of the stack at 5000 K, held it at 3200 K for 4.5 ps, cooled it to 1400 K in 9 ps and then to 100 K, and relaxed it. r²SCAN in our DFT code at 500 eV (PAW, Γ point, dipole correction) then relaxed it for up to 12 steps, towards 0.12 eV/Å. Atoms tagged 0 stayed where the potentials put them, and those tagged 2 moved as one body. The undoped stacks' and crystalline oxides' values were calculated beforehand in our DFT code, with the same PAW files. A threshold shift is the vacuum step of a blank, which is the same stack with a layer of HfO₂, less this stack's. The learned potential is poor for open 4f shells, so it melted La in place of Pm, and only the DFT relaxation tells the two apart. There Pm is trivalent, with its 4f electrons held in the core, so their levels are left out of the gap.", "check_against_measurements": "This method missed its check: for six elements, differences between mean shifts were 0.32 V off, where 0.25 was allowed and predicting no change gives 0.44. That supports a large change's direction, and not its size. The other quantities are unchecked. No measured shift was compared for Pm. No measured shift was compared for W.", "limits": "There is no silicon channel, gate metal or fixed charge, and the layer was put at the interface by hand. The potentials have no explicit long-range electrostatics. PET-MAD's energies favour large dipoles more than r²SCAN's do, so it probably exaggerates differences between layers. The slab's free faces can set its gap. The melt's height is fixed by an assumed volume for each oxide, which the added thickness mostly repeats.", "note": "This is one small glass. Its step scatters from glass to glass by 0.6 to 1.2 V, depending on the layer, so only the mean of many is a prediction. A state's shares are as our DFT code divides it among the atoms, and another division would give other shares.", "caution": "Some of these results are doubtful; see the notes after them.", "zero_of_the_shifts": "The blank only adds HfO₂ to HfO₂, which should shift nothing, yet its vacuum step lies 0.26 ± 0.05 V from that of the stack with no layer, for an unknown cause. So the zero of these shifts is unsure by about that much, and those from the blank were mostly more negative than the measured ones.", "threshold_shift_of_all_cells_V": {"mean": -0.418, "standard_error": 0.075, "cells": 128, "mean_from_the_stack_with_no_layer": -0.153}, "r2SCAN": {"vacuum_step_hafnia_less_silica_eV": -0.828, "slab_gap_eV": 3.8, "highest_filled_state_shares": {"O": 0.95, "Si": 0.0, "Hf": 0.05, "Pm": 0.0, "W": 0.0}, "lowest_empty_state_shares": {"O": 0.4, "Si": 0.0, "Hf": 0.05, "Pm": 0.03, "W": 0.52}, "threshold_shift_V": -0.462, "largest_force_left_eV_per_angstrom": 0.118, "dopants": {"Pm": {"effective_coordination_number": 5.47, "oxygen_bond_angstrom": 2.366, "share_of_its_oxygens_on_Si": 0.24, "share_of_its_oxygens_on_Hf": 0.56}, "W": {"effective_coordination_number": 4.66, "oxygen_bond_angstrom": 1.844, "share_of_its_oxygens_on_Si": 0.0, "share_of_its_oxygens_on_Hf": 0.5}}, "Si_O_Si_bridges": 46, "oxygens_on_one_Si": 4, "O_O_bonds": 0}, "structure_from_the_learned_potentials": {"cell_angstrom": [10.5, 10.5, 30.0], "elements": "O Si O Si O O O Si Si Si Si O O O O O O O Si O O O O O O O O Si Si O O O Si Si Si Si O O O O O Si O Si Si O O Si O O O Si Si Si O O Si O O O O O O O O O O Si Si O O Si O O O Hf Hf O O O O Hf Hf O O Hf O O O Hf Hf O Hf O O O O O O Hf Hf Hf O Hf Hf O O O O O O O O O Hf Hf Hf O O O O Hf Hf O O O Hf O O Hf O Hf Hf O Hf O O O O Hf O O O O O O Pm Pm O O O O O Pm O Pm W O W Pm O O O O O Pm O", "tags": "00011100100010000111001100100010110000110000111000011111110011111011111012211122112222122111112111222211121111111112222122222211112121212212222211111111111111111111111", "positions_angstrom": [[5.39, 8.342, 6.008], [2.246, 3.444, 6.091], [2.34, 6.485, 8.076], [2.557, 8.848, 11.702], [9.076, 5.278, 10.83], [7.592, 7.759, 12.068], [1.194, 2.421, 5.374], [0.856, 8.887, 6.59], [7.702, 4.696, 10.242], [4.861, 2.137, 6.706], [2.404, 6.354, 6.446], [0.125, 1.775, 7.699], [9.848, 9.313, 10.379], [1.341, 10.381, 6.152], [5.27, 7.155, 8.323], [6.27, 3.005, 6.718], [5.158, 4.375, 8.566], [3.15, 3.99, 10.11], [1.811, 1.268, 11.281], [5.402, 6.576, 12.899], [3.773, 2.955, 5.799], [7.704, 4.504, 8.602], [0.359, 4.903, 15.769], [3.39, 4.871, 12.745], [3.962, 6.274, 6.078], [1.108, 8.76, 8.187], [2.52, 8.029, 10.292], [6.443, 4.4, 7.571], [5.823, 9.786, 6.621], [7.312, 9.922, 6.032], [7.531, 10.152, 10.893], [1.628, 7.661, 5.852], [4.775, 5.221, 13.506], [6.167, 2.848, 11.936], [0.986, 2.712, 8.679], [5.941, 8.342, 9.179], [6.418, 5.698, 6.579], [5.719, 9.681, 8.25], [2.828, 10.497, 11.395], [1.034, 8.766, 12.301], [4.353, 1.982, 8.257], [0.433, 1.247, 6.195], [5.031, 0.62, 6.148], [8.786, 10.09, 6.585], [10.345, 9.75, 11.873], [5.425, 8.154, 10.702], [3.605, 8.59, 12.847], [1.553, 7.498, 9.089], [9.752, 8.802, 6.322], [9.444, 0.815, 5.733], [1.853, 4.984, 5.756], [2.552, 4.068, 11.636], [0.09, 5.176, 10.328], [6.228, 7.022, 11.606], [0.382, 0.776, 11.847], [2.462, 2.493, 12.127], [7.633, 9.363, 12.36], [5.092, 2.577, 10.736], [0.121, 3.906, 9.326], [8.699, 10.322, 8.2], [7.585, 8.205, 9.207], [6.531, 5.738, 10.677], [5.788, 3.998, 13.087], [0.341, 6.622, 9.664], [1.652, 1.727, 9.759], [2.088, 3.343, 7.69], [1.175, 4.897, 11.486], [8.433, 9.542, 9.609], [4.399, 3.2, 9.389], [7.464, 3.327, 11.088], [6.26, 1.604, 12.929], [5.295, 6.881, 6.721], [8.44, 9.506, 19.424], [7.783, 0.571, 24.622], [7.455, 9.321, 22.809], [4.63, 5.725, 20.471], [7.379, 7.716, 19.295], [0.934, 7.609, 20.921], [10.224, 0.576, 24.571], [4.926, 9.327, 22.612], [3.42, 5.915, 18.48], [4.769, 5.08, 17.126], [1.093, 4.071, 23.097], [2.532, 4.07, 24.624], [4.974, 7.576, 24.571], [8.929, 5.821, 24.197], [8.879, 3.981, 20.472], [7.783, 4.071, 24.626], [2.206, 2.321, 22.81], [10.339, 2.416, 20.519], [7.379, 4.119, 19.075], [3.628, 3.99, 20.334], [7.116, 0.55, 19.162], [6.145, 0.568, 20.99], [2.533, 0.57, 24.624], [0.545, 0.502, 20.984], [8.83, 1.579, 19.43], [2.012, 9.965, 15.993], [7.455, 2.322, 22.81], [3.678, 5.82, 24.198], [3.678, 9.32, 24.197], [6.343, 4.072, 23.099], [0.845, 4.127, 20.987], [9.937, 5.751, 20.483], [10.145, 9.189, 20.493], [2.205, 9.321, 22.809], [6.664, 9.598, 13.622], [6.072, 7.62, 20.878], [0.616, 5.957, 18.883], [7.573, 7.827, 17.17], [3.831, 0.82, 19.884], [8.416, 5.945, 18.923], [3.812, 3.402, 17.218], [8.477, 4.309, 14.804], [4.799, 2.433, 20.556], [1.092, 0.571, 23.098], [8.929, 2.322, 24.199], [10.224, 4.076, 24.568], [10.178, 2.328, 22.613], [4.667, 5.323, 15.11], [7.784, 7.571, 24.623], [1.093, 7.571, 23.096], [8.928, 9.321, 24.198], [2.533, 7.57, 24.622], [10.177, 9.33, 22.612], [10.177, 5.83, 22.612], [4.561, 9.32, 20.353], [10.05, 8.082, 15.628], [5.924, 9.372, 18.875], [2.155, 7.447, 19.127], [2.205, 5.82, 22.809], [9.633, 1.732, 17.438], [6.343, 7.571, 23.098], [9.978, 10.275, 16.954], [6.342, 0.57, 23.097], [3.261, 9.13, 18.742], [7.456, 5.82, 22.811], [10.224, 7.576, 24.568], [6.17, 4.148, 20.951], [3.678, 2.32, 24.199], [4.928, 2.327, 22.615], [4.973, 4.075, 24.57], [4.974, 0.573, 24.57], [4.927, 5.83, 22.614], [0.227, 3.222, 13.352], [7.532, 0.884, 17.182], [4.54, 0.063, 13.551], [3.483, 0.736, 17.474], [8.953, 1.852, 15.325], [9.133, 9.677, 12.948], [1.805, 7.415, 16.99], [8.96, 3.637, 17.668], [6.623, 4.36, 16.972], [6.731, 2.603, 15.387], [8.885, 7.523, 20.752], [8.847, 5.895, 16.554], [0.782, 8.875, 16.697], [4.926, 0.841, 15.674], [10.113, 3.393, 14.925], [1.595, 4.167, 17.786], [5.908, 5.742, 18.893], [0.706, 2.426, 16.204], [3.561, 7.469, 20.646], [6.112, 2.412, 18.982], [0.781, 2.182, 18.736], [8.043, 9.564, 15.769], [0.584, 8.844, 18.644]]}, "structure_after_r2SCAN": {"cell_angstrom": [10.5, 10.5, 30.0], "elements": "O Si O Si O O O Si Si Si Si O O O O O O O Si O O O O O O O O Si Si O O O Si Si Si Si O O O O O Si O Si Si O O Si O O O Si Si Si O O Si O O O O O O O O O O Si Si O O Si O O O Hf Hf O O O O Hf Hf O O Hf O O O Hf Hf O Hf O O O O O O Hf Hf Hf O Hf Hf O O O O O O O O O Hf Hf Hf O O O O Hf Hf O O O Hf O O Hf O Hf Hf O Hf O O O O Hf O O O O O O Pm Pm O O O O O Pm O Pm W O W Pm O O O O O Pm O", "tags": "00011100100010000111001100100010110000110000111000011111110011111011111012211122112222122111112111222211121111111112222122222211112121212212222211111111111111111111111", "positions_angstrom": [[5.39, 8.342, 6.008], [2.246, 3.444, 6.091], [2.34, 6.485, 8.076], [2.522, 8.823, 11.718], [9.055, 5.271, 10.821], [7.649, 7.767, 11.978], [1.194, 2.421, 5.374], [0.856, 8.887, 6.59], [7.688, 4.677, 10.239], [4.861, 2.137, 6.706], [2.404, 6.354, 6.446], [0.125, 1.775, 7.699], [9.83, 9.296, 10.371], [1.341, 10.381, 6.152], [5.27, 7.155, 8.323], [6.27, 3.005, 6.718], [5.158, 4.375, 8.566], [3.068, 3.976, 9.993], [1.792, 1.284, 11.293], [5.536, 6.568, 12.914], [3.773, 2.955, 5.799], [7.704, 4.504, 8.602], [0.273, 4.759, 15.237], [3.454, 4.986, 12.476], [3.962, 6.274, 6.078], [1.108, 8.76, 8.187], [2.501, 8.045, 10.286], [6.443, 4.4, 7.571], [5.823, 9.786, 6.621], [7.312, 9.922, 6.032], [7.506, 10.174, 10.818], [1.628, 7.661, 5.852], [4.757, 5.234, 13.375], [6.101, 2.829, 11.892], [0.986, 2.712, 8.679], [5.941, 8.342, 9.179], [6.418, 5.698, 6.579], [5.719, 9.681, 8.25], [2.812, 10.504, 11.469], [0.997, 8.734, 12.298], [4.353, 1.982, 8.257], [0.433, 1.247, 6.195], [5.031, 0.62, 6.148], [8.786, 10.09, 6.585], [10.328, 9.733, 11.863], [5.44, 8.158, 10.704], [3.581, 8.494, 12.82], [1.553, 7.498, 9.089], [9.752, 8.802, 6.322], [9.444, 0.815, 5.733], [1.853, 4.984, 5.756], [2.524, 4.112, 11.527], [0.064, 5.197, 10.303], [6.274, 7.018, 11.575], [0.377, 0.746, 11.841], [2.41, 2.561, 12.092], [7.605, 9.375, 12.26], [5.009, 2.603, 10.713], [0.121, 3.906, 9.326], [8.699, 10.322, 8.2], [7.585, 8.192, 9.175], [6.521, 5.734, 10.641], [5.715, 3.946, 13.053], [0.304, 6.635, 9.61], [1.637, 1.698, 9.752], [2.088, 3.343, 7.69], [1.183, 4.993, 11.436], [8.433, 9.526, 9.583], [4.36, 3.21, 9.354], [7.409, 3.302, 11.056], [6.168, 1.544, 12.83], [5.295, 6.881, 6.721], [8.381, 9.276, 18.884], [7.718, 0.326, 24.056], [7.39, 9.076, 22.243], [4.53, 5.514, 19.978], [7.301, 7.478, 18.787], [0.861, 7.355, 20.346], [10.159, 0.331, 24.005], [4.861, 9.082, 22.047], [3.249, 5.613, 18.048], [4.63, 4.769, 16.782], [1.028, 3.826, 22.532], [2.467, 3.825, 24.058], [4.908, 7.331, 24.005], [8.864, 5.576, 23.632], [8.848, 3.708, 19.915], [7.718, 3.826, 24.06], [2.141, 2.076, 22.244], [10.322, 2.166, 19.935], [7.308, 3.875, 18.576], [3.589, 3.752, 19.891], [7.062, 0.304, 18.606], [6.074, 0.333, 20.423], [2.468, 0.325, 24.058], [0.5, 0.251, 20.408], [8.809, 1.333, 18.841], [1.969, 9.804, 15.484], [7.39, 2.078, 22.244], [3.612, 5.576, 23.633], [3.613, 9.075, 23.632], [6.278, 3.828, 22.533], [0.796, 3.896, 20.393], [9.873, 5.503, 19.913], [10.08, 8.942, 19.933], [2.14, 9.076, 22.243], [6.606, 9.561, 13.499], [5.997, 7.366, 20.356], [0.451, 5.762, 18.238], [7.533, 7.538, 16.685], [3.75, 0.622, 19.329], [8.303, 5.681, 18.435], [3.563, 3.128, 16.828], [8.321, 4.205, 14.403], [4.758, 2.2, 20.005], [1.027, 0.326, 22.532], [8.864, 2.077, 23.633], [10.159, 3.832, 24.002], [10.113, 2.083, 22.048], [4.412, 5.353, 14.92], [7.719, 7.326, 24.057], [1.028, 7.326, 22.53], [8.863, 9.076, 23.632], [2.468, 7.325, 24.056], [10.112, 9.085, 22.046], [10.112, 5.585, 22.046], [4.479, 9.113, 19.786], [9.996, 7.787, 15.179], [5.871, 9.116, 18.35], [2.088, 7.221, 18.584], [2.14, 5.575, 22.243], [9.612, 1.51, 16.847], [6.278, 7.326, 22.532], [9.976, 10.081, 16.368], [6.277, 0.326, 22.531], [3.126, 8.948, 18.25], [7.391, 5.575, 22.246], [10.159, 7.331, 24.002], [6.137, 3.898, 20.398], [3.613, 2.075, 23.634], [4.863, 2.082, 22.049], [4.908, 3.83, 24.004], [4.909, 0.328, 24.004], [4.862, 5.585, 22.048], [-0.115, 3.172, 12.758], [7.5, 0.611, 16.621], [4.503, -0.042, 13.445], [3.128, 0.694, 17.069], [8.869, 1.712, 14.806], [9.083, 9.681, 12.907], [1.869, 7.231, 16.428], [8.945, 3.434, 17.122], [6.494, 4.079, 16.528], [6.663, 2.286, 15.132], [8.827, 7.285, 20.202], [8.819, 5.671, 16.162], [0.78, 8.63, 16.157], [4.732, 0.802, 15.446], [9.928, 3.291, 14.398], [1.421, 3.982, 17.182], [5.8, 5.526, 18.404], [0.628, 2.294, 15.611], [3.486, 7.262, 20.103], [6.076, 2.16, 18.427], [0.814, 1.946, 18.13], [8.076, 9.242, 15.399], [0.498, 8.598, 18.061]]}, "notes_on_the_results": {"known_limit": "Where our DFT code holds a lanthanide's 4f shell in the core, it uses pslibrary's PAW files with an added f projector. That projector was set by agreement with VASP, so a repeat in VASP isn't wholly independent. "}, "run_times": ["melt and quench of 2 cells with the learned potential PET-MAD, 64 runs (167 atoms): 3,200 to 5,192 s each on 4 vCPUs (AMD EPYC, Intel Xeon).", "r²SCAN relaxation in our DFT code, 128 runs (167 atoms): 168 to 844 s each on 16 vCPUs (AMD EPYC, Intel Xeon).", "HSE06 single point in our DFT code, 4 runs (167 atoms): 476 to 1,114 s each on 16 vCPUs (AMD EPYC, Intel Xeon)."]}